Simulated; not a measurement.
{"formula": "CuHg2GaS4", "space_group": "I-4", "property": "point defect", "of": {"defect": "Ga vacancy"}, "method": {"name": "HSE06 supercell at one k-point, with the atoms held where r²SCAN left them after a search in PBEsol, and corrected for its size", "program": "VASP 6.6.1, with our DFT code for the band gap and the permittivities, our DFT code for the step to the valence-band top, and pydefect 0.10.1 for the correction", "known_error": "This sort of defect wasn't checked systematically, but donors' levels deeper than 0.1 eV were 0.3 eV from measured ones on average, and anion vacancies' 0.5 eV. Any check of this hybrid's levels against measurement, here or in the notes, used r²SCAN's step from the supercell's highest filled level to the valence-band top. None was repeated with the hybrid's own step, which is used here. That step is calculated in our DFT code, and is taken to be the same in VASP."}, "notes": ["Charges from +3 to −3 were calculated, in a supercell of 48 atoms whose images lie 10.5 Å apart. There, at one mean-value k-point, away from Γ, VASP relaxed 32 defect structures with PBEsol, and then, with r²SCAN, the best at each charge that the defect held. A relaxation stops, often at its first step in the second functional, once it is predicted to gain under 4 meV more in the first or 8 meV in the second, and that gain is counted. One that runs out of steps may have up to 50 meV left. The size correction (after Kumagai and Oba) uses a static permittivity of 16 to 21 by axis, from our DFT code's perturbation theory with r²SCAN. That functional gives this crystal a direct gap of only 0.18 eV, so the permittivity is a rough one, from a coarse k-mesh that avoids the points of high symmetry.", "Only the nearest neighbours are listed, so longer bonds may be left out.", "The remaining notes are on the crystal's structure and ground state.", "r²SCAN puts Cu's and Ag's filled d levels too high, so such a compound's gap is typically 0.6 to 1.1 eV too narrow, and can close."], "caution": "Some of these results are doubtful; see the notes after them.", "structure": {"cell": {"a": 5.661, "c": 10.972}, "sites": [["Cu", "2a", 0, 0, 0], ["Hg", "2b", 0, 0, 0.5], ["Hg", "2c", 0, 0.5, 0.25], ["Ga", "2d", 0, 0.5, 0.75], ["S", "8g", 0.2075, 0.2506, 0.8758]], "relaxed_in": "r²SCAN", "starting_structure": "a calculated one from the Alexandria database"}, "values": {"host_band_gap_eV": 0.98, "stable_charges": null, "transition_levels": [{"charges": "+3/+2", "above_valence_band_eV": 0.13, "below_conduction_band_eV": 0.85}, {"charges": "+2/+1", "above_valence_band_eV": null, "below_conduction_band_eV": null}, {"charges": "+1/-1", "above_valence_band_eV": null, "below_conduction_band_eV": null}, {"charges": "-1/-2", "above_valence_band_eV": null, "below_conduction_band_eV": null}, {"charges": "-2/-3", "above_valence_band_eV": null, "below_conduction_band_eV": null}]}, "ground_state": {"method": "r²SCAN", "program": "our DFT code", "energy_above_hull_meV_per_atom": 17, "magnetic_order": "none"}, "notes_on_the_results": {"notes": ["VASP then ran HSE06 on seven of the defect's structures and on the perfect cell, with the atoms held. Those are the states that were stable in r²SCAN or might become so, and the hybrid hasn't tested any other charge. The valence-band top is the perfect cell's highest level, moved by HSE06's own step from its k-point to the true top, and the gap of 1.0 eV is HSE06's by our DFT code. These values leave out spin–orbit coupling, which narrows the ground state's gap by 0.04 eV. The step from the perfect cell's highest filled level to the valence-band top is 0.14 eV, by two HSE06 runs in our DFT code on r²SCAN's structures: the perfect supercell at its one k-point, and the crystal's own cell on a k-mesh. Having only one k-point shifts that level, usually downwards through the exact exchange, and counting the step from it cancels that error.", "The level (+3/+2) lies 0.13 eV above the valence-band top and 0.85 eV below the conduction-band bottom.", "At a charge of −3, its 4 nearest S (at first 2.30 Å away) move about 0.1 Å inwards. At a charge of −2, with one unpaired electron and 61% of the atoms' spin on three Cu and three S, its 4 nearest S (at first 2.30 Å away) move about 0.1 Å inwards. At a charge of −1, its 4 nearest S (at first 2.30 Å away) move by 0.1 to 0.5 Å inwards, and two S have formed a bond of 2.14 Å. At a charge of +1, one S atom nearby moves 1.9 Å, into the empty site, and then has 2 S at 2.09 Å. At a charge of +2, with one unpaired electron and 75% of the atoms' spin on two S and one Cu, one S atom nearby moves 2.1 Å, into the empty site, and then has 2 S at 2.08 Å.", "At a charge of −1 or above, the vacancy's holes can bond the anions around it in many ways. So further starting structures brought those anions together, or moved one towards the empty site. The most promising new structures, if any, were also relaxed in r²SCAN, and count where it finds them clearly lower. A still lower one isn't ruled out. That near the valence-band top, and at so high a charge, (+3/+2) and (+2/+1) may not lie in the gap at all, given the error of the correction for the cell's size.", "The study in r²SCAN has these doubts, which the hybrid hasn't tested. With the Fermi level at the conduction-band bottom, Cu on Ga's site and a distant vacancy of Cu together may cost less, so there this vacancy may turn into such a pair.", "The charges +2 and −2 are stable by 0.03 eV at most, which is within this method's error, so they may not all be stable.", "Separate calculations, on this crystal or similar ones, suggest that, at a charge of −1, −2 or −3, the vacancy may have a lower structure than this search found, in which an atom of another element has left its own site for the empty one. So the values that this is estimated to change most aren't given, and others may be off by some tenths of an eV. The other values and notes are for the structures that were found, which may persist behind a barrier that wasn't calculated."]}, "run_times": {"this_property": ["Our DFT code, r²SCAN single point (8 atoms, 4×4×4 k-mesh): 7 s on 4 vCPUs (AMD EPYC).", "Our DFT code, HSE06 single point, 2 runs (8 atoms, 5×5×5 k-mesh): 52 to 75 s each on 16 vCPUs (AMD EPYC).", "Our DFT code, HSE06 single point with band energies (8 atoms, 5×5×5 k-mesh, bands at 3 k-points): 89 s on 16 vCPUs (AMD EPYC).", "Our DFT code, r²SCAN single point with band energies (8 atoms, 5×5×5 k-mesh, bands at 4 k-points): 8 s on 4 vCPUs (AMD EPYC).", "Our DFT code, r²SCAN DFPT permittivity and Born charges with their ground state (8 atoms, 4×4×4 k-mesh): 1.9 min on 16 vCPUs (AMD EPYC).", "Our DFT code, r²SCAN DFPT Γ-point phonons with their ground state (8 atoms, 4×4×4 k-mesh): 7.2 min on 16 vCPUs (AMD EPYC).", "pydefect, finite-size charge corrections, 44 runs: 2 to 4 s each on 4 vCPUs, summing to 96 s.", "Our DFT code, HSE06 single point of the perfect supercell for the step to the valence-band top (48 atoms, 1 k-point): 37 s on 16 vCPUs (Intel Xeon).", "Our DFT code, HSE06 single point with band edges for the step to the valence-band top (8 atoms, 125 k-points): 40 s on 16 vCPUs (Intel Xeon).", "Its runs, timed or not, include those on the perfect crystal, and the semilocal search for the defect's structures."]}}